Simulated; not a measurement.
{"formula": "Ti3C2Bi", "space_group": "P6_3/mmc", "property": "electric field gradients and quadrupole couplings", "method": {"name": "r²SCAN", "program": "dft", "known_error": "In our tests on 74 crystals, 83 quadrupole couplings of various elements lay typically 10% from the measured ones, and within 25% four times in five, though small ones can be far off."}, "notes": ["The gradients are for atoms at rest. Vzz is the tensor's principal value of largest size. A coupling is the size of eQVzz/h, for the isotope's tabulated quadrupole moment Q (Stone, IAEA, INDC(NDS)-0833, 2021, and for Bi arXiv:2503.19488). A site's number counts its element's sites in the structure's order. The gradients are calculated with harder PAW data than usual, which can change the gradients at elements other than Bi by about a tenth.", "Spin–orbit coupling is left out, which can move the gradients at and beside Bi. In our tests it moved some heavy elements' by next to nothing, and Bi's in Bi₂Se₃ by over half."], "caution": "Some of these results are doubtful; see the notes after them.", "values": {"sites": {"Ti1": {"Vzz_1e21_V_per_m2": -0.33, "asymmetry": 0.0, "isotope": "49Ti", "quadrupole_coupling_size_MHz": 1.95, "highest_NQR_line_MHz": 0.418}, "Ti2": {"Vzz_1e21_V_per_m2": 3.56, "asymmetry": 0.0, "isotope": "49Ti", "quadrupole_coupling_size_MHz": 21.3, "highest_NQR_line_MHz": 4.56}, "C": {"Vzz_1e21_V_per_m2": 0.52, "asymmetry": 0.0}, "Bi": {"Vzz_1e21_V_per_m2": -57.8, "asymmetry": 0.0, "Vzz_axis": "along c", "isotope": "209Bi", "quadrupole_coupling_size_MHz": 590, "highest_NQR_line_MHz": 98.4}}}, "structure": {"cell": {"a": 3.213, "c": 18.698}, "sites": [["Ti", "2a", 0, 0, 0], ["Ti", "4f", "1/3", "2/3", 0.1207], ["C", "4f", "1/3", "2/3", 0.5683], ["Bi", "2b", 0, 0, 0.25]], "relaxed_in": "r²SCAN", "starting_structure": "a calculated one from the Open Quantum Materials Database"}, "ground_state": {"method": "r²SCAN", "program": "dft", "energy_above_hull_meV_per_atom": 53, "magnetic_order": "none"}, "notes_on_the_results": {"notes": ["By Löwdin's projections, Bi's p orbital along the axis of Vzz holds 1.40 electrons, and the two across it 1.07 each on average. These counts move charge from anions to cations, so they compare only between sites with like neighbours, and to about 0.03 electron. In our tests such counts followed large changes of a gradient, but not always those of about 10%.", "At Ti1, Ti2 and C, a coarser mesh of k-points may change the gradient by up to a quarter, or by 0.04 × 10²¹ V/m² where it is small."]}, "run_times": {"this_property": ["r²SCAN single point with electric field gradients (12 atoms, 1,600 k-points, 800 eV cutoff): 20 s on 16 vCPUs (AMD EPYC).", "r²SCAN single point with electric field gradients (12 atoms, 675 k-points, 800 eV cutoff): 45 s on 4 vCPUs (Intel Xeon).", "r²SCAN single point (12 atoms, 675 k-points): 28 s on 4 vCPUs (Intel Xeon).", "Together these used 10 vCPU-minutes."]}}